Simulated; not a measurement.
{"formula": "NaPbB5O9", "space_group": "P2_1/c", "property": "point defect", "of": {"defect": "Mg on Na's site"}, "method": {"name": "HSE06 supercell at one k-point, with the atoms held where r²SCAN left them after a search in PBEsol, and corrected for its size", "program": "VASP 6.6.1, with our DFT code for the band gap and the permittivities, and pydefect 0.10.1 for the correction"}, "notes": ["Charges from +1 to −1 were calculated, in a supercell of 128 atoms whose images lie 9.4 Å apart. There, at one mean-value k-point, away from Γ, VASP relaxed twelve defect structures with PBEsol, and then, with r²SCAN, the best at each charge that the defect held. A relaxation stops, often at its first step in the second functional, once it is predicted to gain under 4 meV more in the first or 8 meV in the second, and that gain is counted. One that runs out of steps may have up to 50 meV left. The size correction (after Kumagai and Oba) uses a static permittivity of 6.2 to 10.6 by axis.", "Only the nearest neighbours are listed, so longer bonds may be left out.", "The remaining notes are on the crystal's structure and ground state.", "The gap in r²SCAN is typically 20 to 30% too narrow, by our tests.", "With spin–orbit coupling a gap in r²SCAN is usually too narrow, so it needn't be nearer the real one than the gap without."], "caution": "Some of these results are doubtful; see the notes after them.", "structure": {"cell": {"a": 6.525, "b": 13.067, "c": 8.594, "beta": 104.74}, "sites": [["Na", "4e", 0.0351, 0.0886, 0.3704], ["Pb", "4e", 0.4107, 0.7112, 0.4442], ["B", "4e", 0.0449, 0.1516, 0.8535], ["B", "4e", 0.0806, 0.2455, 0.1178], ["B", "4e", 0.2934, 0.5516, 0.7538], ["B", "4e", 0.3349, 0.1129, 0.7257], ["B", "4e", 0.4105, 0.562, 0.1314], ["O", "4e", 0.0044, 0.6733, 0.4933], ["O", "4e", 0.0107, 0.7436, 0.7556], ["O", "4e", 0.0828, 0.5636, 0.7211], ["O", "4e", 0.2463, 0.1934, 0.6024], ["O", "4e", 0.267, 0.1287, 0.8706], ["O", "4e", 0.2722, 0.0139, 0.6492], ["O", "4e", 0.3334, 0.6526, 0.0731], ["O", "4e", 0.3715, 0.0426, 0.3181], ["O", "4e", 0.4309, 0.6264, 0.7312]], "relaxed_in": "r²SCAN", "starting_structure": "a measured one from the Crystallography Open Database"}, "values": {"host_band_gap_eV": 5.95, "stable_charges": [1, 0, -1], "further_charges_may_be_stable": true, "transition_levels": [{"charges": "+1/0", "above_valence_band_eV": 4.9, "below_conduction_band_eV": 1.05}, {"charges": "0/-1", "above_valence_band_eV": 5.33, "below_conduction_band_eV": 0.62}]}, "ground_state": {"method": "r²SCAN", "program": "our DFT code", "energy_above_hull_meV_per_atom": 0, "magnetic_order": "none"}, "notes_on_the_results": {"notes": ["VASP then ran HSE06 on three of the defect's structures and on the perfect cell, with the atoms held. Those are the states that were stable in r²SCAN or might become so, and the hybrid hasn't tested any other charge. The valence-band top is the perfect cell's highest level, moved by r²SCAN's step from its k-point to the true top, and the gap of 5.9 eV is HSE06's by our DFT code. These values leave out spin–orbit coupling, which narrows the ground state's gap by 0.43 eV.", "As the Fermi level rises through the gap, the defect's charge goes from +1 to 0, then −1. (+1/0) lies 4.90 eV above the valence-band top and 1.05 eV below the conduction-band bottom. (0/−1) lies 5.33 eV above the valence-band top and 0.62 eV below the conduction-band bottom.", "Counting from the valence-band top, the study from r²SCAN's energies, in the same gap, has (+1/0) at 4.19 eV. That study's energy at a charge of 0 isn't plain r²SCAN's, whose self-interaction tends to spread a carrier. The trapped electron's energy is taken from its orbital, as calculated in the same structure without that carrier.", "At a charge of +1, it has 7 O at 2.15 to 2.74 Å and 1 B at 2.73 Å, where Na had 7 O at 2.38 to 2.70 Å and 1 B at 2.84 Å. At a charge of 0, with one unpaired electron and 77% of the atoms' spin on one Pb, it has 6 O at 1.97 to 2.61 Å and 1 B at 2.77 Å, where Na had 7 O at 2.38 to 2.70 Å and 1 B at 2.84 Å (of which 1 O is now 3.05 Å away), and lies 0.3 Å off the site, and one O atom has moved 1.1 Å towards the defect's site. At a charge of −1, it has 6 O at 1.94 to 2.79 Å and 1 B at 2.74 Å, where Na had 7 O at 2.38 to 2.70 Å and 1 B at 2.84 Å (of which 1 O is now 3.07 Å away), and lies 0.3 Å off the site, and one O atom has moved 1.3 Å towards the defect's site.", "With self-interaction taken out, the study in r²SCAN traps an electron 1.75 eV from the conduction-band bottom, at a charge of 0. Methods can differ by half an eV or more on such a carrier, even on one structure.", "No starting structure put a second electron into the first one's distortion, so a state with two may lie lower than any here, which would deepen its level or add one.", "In the study in r²SCAN, the last electron at a charge of −1 is bound hardly more deeply, if at all, than one that traps itself in the perfect crystal, which gains 0.92 eV with its self-interaction avoided. So it may belong or pass to the host, and that charge may not be stable. In such a compound of Pb, HSE06's gap may be too wide as well as too narrow, and the levels' depths err with it.", "The remaining notes are on the crystal's structure and ground state.", "The ground state's band edges weren't searched for again with spin–orbit coupling, so its gap with that may be too wide."], "on_the_method": {"known_error": "Twenty donors' levels were 0.13 eV from measured ones on average, but the eight deeper than 0.1 eV were 0.3 off and the worst 1.2."}}, "run_times": {"this_property": ["Our DFT code, r²SCAN single point (64 atoms, 20 k-points): 11 s on 16 vCPUs (AMD EPYC).", "Our DFT code, HSE06 single point with band energies (64 atoms, 8 k-points, bands at 1 k-point): 4.0 min on 32 vCPUs (AMD EPYC).", "Our DFT code, r²SCAN single point with band energies (64 atoms, 45 k-points, bands at 4 k-points): 17 s on 16 vCPUs (AMD EPYC).", "Our DFT code, r²SCAN DFPT Γ-point phonons, permittivity and Born charges with their ground state (64 atoms, 20 k-points, further k-points of its own for the field's response): 5.8 min on 16 vCPUs (AMD EPYC).", "pydefect, finite-size charge corrections, 20 runs: 2 to 10 s each on 4 vCPUs, summing to 71 s.", "Its runs, timed or not, include those on the perfect crystal, and the semilocal search for the defect's structures."]}}